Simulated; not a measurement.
{"formula": "Y4U2O11", "space_group": "C2", "property": "refractive index and optical absorption", "method": {"name": "r²SCAN+U by independent particles, moved to HSE06's gap, without excitons, local fields, phonons or spin–orbit coupling", "program": "dft", "known_error": "We have no test on magnets, and in our tests on 54 other crystals with direct gaps over 1.2 eV, it missed the refractive index measured below the gap by 3% on average."}, "notes": ["In a magnet one shift for all transitions is crude, and those within an ion's own shell, which colour many such crystals, are missing. With uranium, spin–orbit coupling could lower the edge by anything from almost nothing to about 1.2 eV, and no value from this spectrum is corrected for that. If p, d or f levels of uranium form a band edge, spin–orbit coupling mixes them, which can brighten a weak or forbidden transition, though not one that parity forbids, and can shrink the spread between polarisations. r²SCAN+U misplaces the f levels of uranium, so the transitions from or to them are unreliable.", "Spin–orbit coupling, which is left out, splits a partly filled f shell, and may change the gap and this spectrum markedly.", "The onsets share the error of HSE06's gap. We have no test on such magnets, and in our tests on four magnetic dioxides of actinides HSE06 missed the measured gap by 0.3 eV on average.", "Coordinates of k are in the reciprocal axes of the conventional cell.", "The remaining notes are on the crystal's structure and ground state.", "The ground state's moments on uranium are the spins alone, without the orbital moments that spin–orbit coupling brings. The real moments on uranium, and their order, may be quite different, or they may vanish.", "In our tests on UO₂, CeO₂ and CeF₃, the gap in r²SCAN+U was about 1 to 3 eV too narrow (against the measured gaps in Chen and Kaltsoyannis, J. Phys. Chem. C 126, 11426, 2022; Lukens et al., Chemical Science, 2023; and Itoh et al., Journal of Luminescence, 2009).", "With spin–orbit coupling a gap in r²SCAN+U is usually too narrow, so it needn't be nearer the real one than the gap without.", "r²SCAN+U can choose the wrong magnetic order, or give one to a crystal that really has none."], "caution": "The crystal's structure or ground state is in some doubt; see the notes after the results.", "structure": {"cell": {"a": 12.256, "b": 5.375, "c": 7.388, "beta": 107.76}, "sites": [["Y", "4c", 0.0032, 0, 0.243], ["Y", "4c", 0.1789, 0.4492, 0.5837], ["U", "4c", 0.1582, 0.495, 0.0726], ["O", "2a", 0, 0.2654, 0], ["O", "2a", 0, 0.7482, 0], ["O", "2b", 0, 0.2285, 0.5], ["O", "4c", 0.1364, 0.6912, 0.8069], ["O", "4c", 0.1539, 0.7324, 0.3462], ["O", "4c", 0.1723, 0.2416, 0.3041], ["O", "4c", 0.1832, 0.2051, 0.8586]], "relaxed_in": "r²SCAN+U (U = 1 eV on uranium)", "starting_structure": "a guess, made by putting other elements into another crystal's structure, and relaxing or resizing it with learned potentials"}, "values": {"refractive_index_at_long_wavelengths": 2.08, "electronic_permittivity": 4.31, "refractive_index_at_589_nm": 2.13, "refractive_index_at_589_nm_by_polarisation": {"perpendicular to the bc plane": 2.1, "along b": 2.13, "along c": 2.16}, "birefringence_at_long_wavelengths": 0.057, "birefringence_at_589_nm": 0.058, "abbe_number": 25, "onset_of_direct_absorption_at_1_per_μm_eV": 3.17, "onset_above_band_gap_eV": 0.12, "onset_of_direct_absorption_at_10_per_μm_eV": 4.84, "direct_absorption_at_589_nm_per_μm": 0, "efficiency_of_an_ideal_solar_cell_0.5_μm_thick_by_direct_absorption_percent": 2.9}, "ground_state": {"method": "r²SCAN+U", "program": "dft", "energy_above_hull_meV_per_atom": 46, "magnetic_order": "ferromagnetic", "kind_of_order_is_decided_in_this_method": false}, "notes_on_the_results": {"notes": ["Every transition is moved up by 1.39 eV, which makes the least direct gap 3.05 eV, as in HSE06. That is also its band gap.", "The transition across r²SCAN+U's least direct gap, at the zone-boundary point k = (1, 0, −0.5), is forbidden or nearly so: its Kane energy 2|p|²/m is under 0.01 eV. No transition at that point up to 3.0 eV higher has a mean Kane energy of 1 eV.", "Some polarisation reaches 1 per μm at 3.14 eV, and at 3.43 eV all of them do, a spread of 0.29 eV. The first polarisation lies at 10° from a and the last at 29° from c, 89° apart.", "Up to 10 eV, the mean ε₂, smoothed by 0.1 eV, has peaks of 0.47 at 3.6 eV and 3.4 at 5.7 eV.", "Sunlight (AM1.5G) offers 1.6 mA/cm² above the band gap of 3.05 eV, of which a film 500 nm thick on a mirror, with no reflection at its front, absorbs 1.1. With only the radiative loss of a perfect absorber with that gap, a film's efficiency would be 2.9%.", "The remaining notes are on the crystal's structure and ground state.", "The magnetic order is undecided, since the lowest states are too close to rank with confidence."]}, "run_times": {"this_property": ["HSE06 single point with band energies, 2 runs (17 atoms, 36 k-points, bands at 3 k-points, spin-polarised): 4.4 to 5.0 min each on 16 vCPUs (Intel Xeon).", "PBEsol+U single point, 2 runs (17 atoms, 15 k-points, spin-polarised): 14 to 38 s each on 4 vCPUs (Intel Xeon).", "PBEsol+U search for the lowest filling of the orbitals (17 atoms, 15 k-points, spin-polarised, light settings): 68 s on 4 vCPUs (Intel Xeon).", "r²SCAN+U single point with independent-particle optics, 2 runs (17 atoms, 256 k-points, spin-polarised): 4.1 min (1 k-point for the optics, 69 empty bands) and 24 min (95 empty bands, k·p interpolation between the k-points) on 16 vCPUs (Intel Xeon).", "Together these used 10 vCPU-hours."]}}